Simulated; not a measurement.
{"formula": "Ca4Al6WO16", "space_group": "I-4", "property": "lattice thermal conductivity", "of": {"temperature_K": 300}, "method": {"name": "harmonic phonons by finite displacements in r²SCAN", "program": "Our DFT code for the forces and phonopy 4.13 for the interpolation, with our own scripts for the force constants and sums", "known_error": "In our tests of r²SCAN, 11 of 136 crystals with a measured structure had an imaginary mode, and in 7 crystals whose lowest mode was at 20i to 73i cm⁻¹, VASP's lay within 9 cm⁻¹ of it."}, "notes": ["Wavevectors q are in the reciprocal axes of the conventional cell.", "The values leave out spin–orbit coupling.", "The remaining notes are on the crystal's structure and ground state.", "In a wide-gap oxide of Ti, V, Nb, Ta, Mo or W, the gap in r²SCAN is typically 0 to 15% below the measured edge of absorption, by our tests."], "structure": {"cell": {"a": 9.249, "c": 9.456}, "sites": [["Ca", "8g", 0.2137, 0.2494, 0.0164], ["Al", "2a", 0, 0, 0], ["Al", "2b", 0, 0, 0.5], ["Al", "8g", 0.0158, 0.2476, 0.7437], ["W", "2c", 0, 0.5, 0.25], ["O", "8g", 0.0153, 0.8434, 0.9024], ["O", "8g", 0.0209, 0.3448, 0.1412], ["O", "8g", 0.0688, 0.1496, 0.5942], ["O", "8g", 0.1484, 0.667, 0.7081]], "relaxed_in": "r²SCAN", "starting_structure": "a calculated one from the Alexandria database"}, "values": {"conductivity_W_per_m_K": null}, "ground_state": {"method": "r²SCAN", "program": "our DFT code", "energy_above_hull_meV_per_atom": 35, "magnetic_order": "none"}, "notes_on_the_results": {"notes": ["No conductivity was calculated, since the Boltzmann equation needs every phonon to be real.", "There are imaginary modes at 3 of the 4 wavevectors that were calculated. The lowest calculated mode is 30i cm⁻¹ at q = (1/2, 1/2, 0). It has 38% of its kinetic energy on W, 32% on O and 29% on Ca, and moves the atoms mostly perpendicular to c. O moves furthest. So the crystal would distort at 0 K, unless zero-point motion prevents it. Heat can make such a structure stable, which harmonic phonons can't show."]}, "run_times": {"this_property": ["Our DFT code, r²SCAN single point (27 atoms, 32 k-points): 21 s on 4 vCPUs (AMD EPYC).", "Our DFT code, r²SCAN single point, 185 runs: from 7 s (27 atoms, 32 k-points) to 29 s (54 atoms, 16 k-points) on 16 vCPUs, summing to 56 min.", "Our DFT code, r²SCAN DFPT permittivity and Born charges with their ground state (27 atoms, 3×3×3 k-mesh, further k-points of its own for the field's response): 18 s on 16 vCPUs (AMD EPYC).", "phonopy, phonon spectrum and thermal properties from given force constants (27 atoms): 6 s on 4 vCPUs (AMD EPYC).", "phonopy, phonon density of states from given force constants (27 atoms): 3 s on 4 vCPUs (AMD EPYC).", "Together these used 15 vCPU-hours."]}}